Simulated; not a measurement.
{"formula": "Th5Pb3", "space_group": "P6_3/mcm", "property": "electric field gradients and quadrupole couplings", "method": {"name": "r²SCAN", "program": "dft", "known_error": "In our tests on 74 crystals, 83 quadrupole couplings of various elements lay typically 10% from the measured ones, and within 25% four times in five, though small ones can be far off."}, "notes": ["The gradients are for atoms at rest. Vzz is the tensor's principal value of largest size. A coupling is the size of eQVzz/h, for the isotope's tabulated quadrupole moment Q (Stone, IAEA, INDC(NDS)-0833, 2021). A site's number counts its element's sites in the structure's order.", "Spin–orbit coupling is left out, which can move the gradients at and beside Th and Pb. In our tests it moved some heavy elements' by next to nothing, and Bi's in Bi₂Se₃ by over half."], "caution": "Some of these results are doubtful; see the notes after them.", "values": {"sites": {"Th1": {"Vzz_1e21_V_per_m2": 42.0, "asymmetry": 0.0, "Vzz_axis": "along c (towards a neighbouring Th)", "isotope": "229Th", "quadrupole_coupling_size_MHz": 3161, "highest_NQR_line_MHz": 948}, "Th2": {"Vzz_1e21_V_per_m2": -18.4, "asymmetry": 0.6, "Vzz_axis": "at right angles to c (towards a neighbouring Pb)", "isotope": "229Th", "quadrupole_coupling_size_MHz": 1385, "highest_NQR_line_MHz": 391}, "Pb": {"Vzz_1e21_V_per_m2": -14.5, "asymmetry": 0.89}}}, "structure": {"cell": {"a": 9.545, "c": 6.528}, "sites": [["Th", "4d", "1/3", "2/3", 0], ["Th", "6g", 0.2548, 0, 0.25], ["Pb", "6g", 0.6141, 0, 0.25]], "relaxed_in": "r²SCAN", "starting_structure": "a calculated one from the Materials Project"}, "ground_state": {"method": "r²SCAN", "program": "dft", "energy_above_hull_meV_per_atom": 30, "magnetic_order": "none"}, "notes_on_the_results": {"notes": ["At Pb, a coarser mesh of k-points may change the gradient by up to a quarter, or by 0.04 × 10²¹ V/m² where it is small.", "We haven't compared a gradient at Th1, Th2 and Pb with measurement, so the known error doesn't cover it.", "Where the asymmetry is near 1, Vzz's sign and axis say little."]}, "run_times": {"this_property": ["r²SCAN single point with electric field gradients (16 atoms, 490 k-points): 20 s on 16 vCPUs (AMD EPYC).", "r²SCAN single point with electric field gradients (16 atoms, 216 k-points): 40 s on 4 vCPUs (AMD EPYC).", "Together these used 8.0 vCPU-minutes."]}}